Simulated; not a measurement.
{"formula": "CaLaPt10", "space_group": "Pmmm", "property": "orbital make-up of the electronic states", "method": {"name": "r²SCAN, with Löwdin's projections of the states", "program": "our DFT code", "known_error": "In our tests on 61 crystals, our DFT code and VASP agreed within 0.05 eV on a centre and 1 point on a share nine times in ten, but another choice of orbitals often changes a share by 10 to 60% of itself, and typically moves a centre by 0.1 eV, or by 0.3 for an early metal's d and 0.7 for a metal's p."}, "notes": ["Our DFT code projects the states on free atoms' orbitals, made orthogonal by Löwdin's method, and our own script averages over energy, so counts and shares are approximate.", "A shell's centre is the mean energy of the middle 80% of its filled states, over all its element's atoms, and its marks are the means around their 10% and 90% points. Its count includes its share of the bonds, so a formally empty shell has one too.", "Energies are from the Fermi level, and states are counted down to −12 eV, or −17 for La 5d. A shell may have gaps between its marks, so its centre is a mean and needn't be a level. Weight in a distant band can pull a mark far out, and the centre too.", "Densities of states are of both spins, and are converged to about 5%, except beside narrow peaks and in dips. Those at the Fermi level are averaged over about 0.1 eV, so beside a steep edge they take in its tail.", "The rest of the states lies in shells that aren't named, such as most elements' outer s, or in no orbital, as between the atoms. Most metals' empty p shells aren't projected on, so their neighbours' counts and shares take in part of that weight.", "The empty d shell of Ca is projected on for the shares, and not for the counts.", "The d shells of Ca and La are wide enough to take in part of the neighbours' states, so their weight in the filled states and at the Fermi level can be too high.", "The f shell of La is empty in the free atom, so its count is mixed in from other states, and its weight in the filled states and at the Fermi level depends much on the projection.", "These states are calculated without spin–orbit coupling, which would split Pt 5d."], "structure": {"cell": {"a": 4.397, "b": 5.389, "c": 9.321}, "sites": [["Ca", "1a", 0, 0, 0], ["La", "1g", 0, 0.5, 0.5], ["Pt", "1d", 0.5, 0, 0.5], ["Pt", "1f", 0.5, 0.5, 0], ["Pt", "2q", 0, 0, 0.3304], ["Pt", "2r", 0, 0.5, 0.1642], ["Pt", "4v", 0.5, 0.2506, 0.2495]], "relaxed_in": "r²SCAN", "starting_structure": "a calculated one from the Alexandria database"}, "values": {"filled_shells": {"La 5d": {"electrons_per_atom": 2.0, "centre_eV": -3.38, "lower_mark_eV": -6.2, "upper_mark_eV": -1.0}, "La 4f": {"electrons_per_atom": 0.2, "centre_eV": -2.18, "lower_mark_eV": -5.0, "upper_mark_eV": -0.5}, "Pt 5d": {"electrons_per_atom": 9.0, "centre_eV": -3.31, "lower_mark_eV": -5.8, "upper_mark_eV": -1.1}}, "states_at_the_fermi_level_per_eV_per_atom": 0.64, "mean_states_per_eV_per_atom_in_ranges_from_the_fermi_level": {"−1.5 to 0 eV": 1.03, "−0.3 to 0 eV": 0.54, "0 to 0.3 eV": 0.63, "0 to 1.5 eV": 0.45}, "shares_at_the_fermi_level_percent": {"Pt 5d": 83, "La 5d": 2, "Ca 3d": 1, "La 4f": 1, "the rest": 13}, "states_at_the_fermi_level_per_eV_per_atom_of_its_element": {"Ca 3d": 0.091, "La 5d": 0.17, "La 4f": 0.049, "Pt 5d": 0.64}}, "ground_state": {"method": "r²SCAN", "program": "our DFT code", "energy_above_hull_meV_per_atom": 0, "magnetic_order": "none"}, "notes_on_the_results": {"notes": ["Within 1.5 eV of the Fermi level the density of states, per eV and atom and averaged over about 0.1 eV, is highest (2.04) at the lower end of that range. Within 1.5 eV of the Fermi level it is lowest (0.24) at +0.90 eV."]}, "run_times": {"this_property": ["Our DFT code, r²SCAN single point with density of states, 2 runs (12 atoms, 224 k-points, 1,260-point k-mesh for the density of states): 36 to 47 s each on 16 vCPUs (AMD EPYC).", "Of these, the runs added for the analysis of the shells (methods run: r²SCAN) used 9.6 vCPU-minutes.", "Of these, the runs added for the analysis of the Fermi level (methods run: r²SCAN) used 13 vCPU-minutes.", "A calculation may also rest on runs that weren't added for it."]}}